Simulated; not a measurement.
{"formula": "InGaThCl6", "space_group": "P-31c", "property": "band gap", "method": {"name": "HSE06, without phonons or spin–orbit coupling, but for the values that name the coupling", "program": "dft"}, "notes": ["The change that spin–orbit coupling makes to the gap is from HSE06 made self-consistent with it."], "values": {"band_gap_eV": 4.24, "gap_type": "indirect", "valence_top_at": "Γ", "conduction_bottom_at": "M", "least_direct_gap_eV": 4.42, "least_direct_gap_at": "Γ", "band_gap_with_spin_orbit_eV": 4.2, "least_direct_gap_with_spin_orbit_eV": 4.35}, "structure": {"cell": {"a": 7.508, "c": 12.189}, "sites": [["In", "2b", 0, 0, 0], ["Ga", "2c", "1/3", "2/3", 0.25], ["Th", "2d", "2/3", "1/3", 0.25], ["Cl", "12i", 0.028, 0.3769, 0.627]], "relaxed_in": "r²SCAN+rVV10", "starting_structure": "a calculated one from the Alexandria database"}, "ground_state": {"method": "r²SCAN+rVV10", "program": "dft", "energy_above_hull_meV_per_atom": 115, "band_gap_eV": 3.43, "band_gap_with_spin_orbit_eV": 3.36, "magnetic_order": "none"}, "notes_on_the_results": {"on_the_method": {"known_error": "In our tests on ten ionic halides to which it gave 4 to 6 eV, HSE06 was 1.1 to 2.6 eV narrower than the measured band gap."}}, "run_times": {"this_property": ["HSE06 single point with band energies (18 atoms, 12 k-points, bands at 2 k-points): 45 s on 16 vCPUs (Intel Xeon).", "HSE06 single point (18 atoms, 12 k-points): 14 s on 16 vCPUs (AMD EPYC).", "HSE06+SOC single point (18 atoms, 12 k-points): 2.1 min on 16 vCPUs (Intel Xeon).", "Together these used 49 vCPU-minutes."]}}